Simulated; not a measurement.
{"formula": "La3NiGa10", "space_group": "Pmmm", "property": "plasma frequency and Fermi velocity", "method": {"name": "r²SCAN", "program": "The DFT code and BoltzTraP2 26.3.1", "known_error": "In our tests on 28 metals, its plasma frequencies missed the measured ones by 13% in the median and were mostly too high, most of all in the magnets Fe and FeSn, at 1.7 and 2.6 times the measured."}, "notes": ["BoltzTraP2 interpolated the bands from 847 irreducible k-points. The sums over the Fermi surface are at 300 K, without spin–orbit coupling. The plasma frequency is Drude's, unscreened. All electrons are taken to have one mean free path λ, which isn't calculated. Correlations that make electrons heavier are left out."], "values": {"plasma_frequency_eV": 3.32, "rms_fermi_velocity_1e5_m_per_s": 5.41, "resistivity_times_mean_free_path_1e-16_ohm_m2": 25.6, "lowest_plasma_frequency_eV": 2.01, "highest_plasma_frequency_eV": 3.82, "resistivity_times_mean_free_path_along_best_axis_1e-16_ohm_m2": 19.4, "resistivity_times_mean_free_path_along_worst_axis_1e-16_ohm_m2": 70.7}, "structure": {"cell": {"a": 4.296, "b": 4.345, "c": 15.283}, "sites": [["La", "1a", 0, 0, 0], ["La", "2s", 0.5, 0, 0.2543], ["Ni", "1d", 0.5, 0, 0.5], ["Ga", "2q", 0, 0, 0.4166], ["Ga", "2r", 0, 0.5, 0.1594], ["Ga", "2r", 0, 0.5, 0.3193], ["Ga", "2t", 0.5, 0.5, 0.0814], ["Ga", "2t", 0.5, 0.5, 0.4167]], "relaxed_in": "r²SCAN", "starting_structure": "a calculated one, made by putting other elements into a structure from the Materials Project or the Crystallography Open Database and relaxing it with the learned potential PET-OMat"}, "ground_state": {"method": "r²SCAN", "program": "dft", "energy_above_hull_meV_per_atom": 0, "magnetic_order": "none"}, "notes_on_the_results": {"notes": ["The plasma frequency is 3.82 eV along b, 3.81 along a and 2.01 along c, with a root mean square of 3.32. On their own k-mesh, these sums have 0.29 states per eV and atom at the Fermi level.", "The resistivity times λ is 19.4 × 10⁻¹⁶ Ω m² along a, 19.4 along b and 70.7 along c, with a harmonic mean of 25.6."]}, "run_times": {"this_property": ["r²SCAN single point with band energies, 7 runs (14 atoms, 168 k-points): from 12 s (bands at 66 k-points) to 47 s (bands at 847 k-points) on 16 vCPUs (AMD EPYC), summing to 3.3 min.", "BoltzTraP2, band interpolation and Boltzmann transport, 4 runs (14 atoms): from 3 s (5 bands, 66 irreducible k-points) to 6 s (6 bands, 847 irreducible k-points) on 4 vCPUs (AMD EPYC), summing to 15 s.", "Together these used 54 vCPU-minutes."]}}